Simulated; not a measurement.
{"formula": "ZnSiN2", "space_group": "Pna2_1", "property": "the band gap in the modified Becke–Johnson potential, a semilocal stand-in for a hybrid", "method": {"name": "the mBJ potential, starting from the crystal as relaxed in r²SCAN", "program": "VASP 6.6.1", "run_in": "mBJ", "in_general": "Tran and Blaha's potential (2009) is made for gaps. It is self-consistent on the ground state's structure and magnetic order, without spin–orbit coupling. In our tests against measured gaps, it erred by 0.2 eV without bias for 29 common s–p semiconductors, where r²SCAN was 0.55 too low. mBJ averaged 0.7 too low for wide-gap insulators, 0.4 for empty d shells and 1.3 for copper(I). Open d shells can be far off. VASP gives the potential and its levels, and our own scripts find the band edges.", "caveats": ["The authors of mBJ fitted its two parameters to the measured band gaps of 23 solids, and this crystal may have been among them."]}, "values": {"band_gap_in_mBJ_in_eV": 4.45, "excess_of_the_least_direct_gap_over_the_band_gap_in_mBJ_in_eV": 0.37}, "structure": {"cell": {"a": 5.235, "b": 6.254, "c": 5.022}, "sites": [["Zn", "4a", 0.0836, 0.1245, 0], ["Si", "4a", 0.0727, 0.6251, 0.001], ["N", "4a", 0.0555, 0.5988, 0.3469], ["N", "4a", 0.1077, 0.1519, 0.4055]], "relaxed_in": "r²SCAN", "starting_structure": "a calculated one from the Materials Project"}, "notes_on_the_results": {"notes": ["Band gap in mBJ, by VASP, on the structure that r²SCAN gave: 4.45 eV, indirect, from the zone-boundary point k = (0, 0.5, 0.5) to Γ. The least direct gap is 4.82 eV, at Γ. Here k is in the reciprocal axes of the conventional cell.", "The potential's strength c, which follows from the cell's mean of |∇ρ|/ρ, is 1.32. Becke and Johnson's own potential has c = 1.", "Band gap in r²SCAN itself, by our DFT code in the ground state: 3.87 eV, indirect, from the zone-boundary point k = (0, 0.5, 0.5) to Γ."]}, "run_times": {"this_calculation": ["VASP, mBJ ground state and band-edge search (16 atoms, 72 k-points): 3.5 min on 16 vCPUs (AMD EPYC)."]}}